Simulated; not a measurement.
{"formula": "BaSO4", "space_group": "Pnma", "property": "Seebeck coefficient against doping and temperature", "of": {"carriers": "electrons"}, "method": {"name": "Boltzmann equation at a constant relaxation time, on HSE06's bands with spin–orbit coupling, as our own script fitted them to its levels and r²SCAN's", "program": "The DFT code and BoltzTraP2 26.3.1", "known_error": "In our only tests with gaps over 1 eV in r²SCAN, on three oxides and TiCoSb, whose gaps reach 2.2 eV, it fell short of all 14 measured coefficients, typically by a third. Our checks add no k-points between the lines that a note describes, so a value can occasionally be off by several times what they show, above all where many bands cross near an edge, as in a supercell."}, "notes": ["Each mass is that of one parabolic band with as many electrons and the same conductivity or Seebeck coefficient.", "The values without an axis are for grains of all orientations side by side.", "While one sign of carrier conducts, the coefficient depends on how the relaxation time changes with energy, and not on its length. The second set of values has scattering in proportion to the density of states, which in doped crystals missed measurements by more, nearly always falling short, and sometimes had the wrong sign.", "Doping only moves the Fermi level in the static crystal's bands, which is crude at 10²¹ per cm³. Phonon drag and polarons are left out, and whether the crystal can be so doped or so heated isn't calculated.", "The remaining notes are on the crystal's structure and ground state.", "The gap in r²SCAN is typically 20 to 30% too narrow, by our tests."], "caution": "Some of these results are doubtful; see the notes after them.", "values": {"net_doping_per_cm3": [1e+18, 1e+19, 1e+20, 1e+21], "seebeck_coefficient_microvolt_per_K": {"300 K": [-399, -209, -67, -40], "600 K": [-491, -296, -124, -65], "900 K": [-557, -361, -182, -90]}, "seebeck_coefficient_with_scattering_by_density_of_states_microvolt_per_K": {"300 K": [-353, -166, -40, 78], "600 K": [-439, -245, -75, 73], "900 K": [-492, -295, -111, 45]}, "seebeck_coefficient_by_axis_microvolt_per_K": {"a": {"300 K": [-398, -208, -64, -29], "600 K": [-488, -292, -118, -43], "900 K": [-548, -351, -170, -62]}, "b": {"300 K": [-401, -211, -70, -58], "600 K": [-500, -305, -140, -93], "900 K": [-581, -385, -212, -119]}, "c": {"300 K": [-398, -208, -66, null], "600 K": [-485, -290, -111, 8], "900 K": [-536, -339, -152, -30]}}, "conductivity_over_relaxation_time_1e18_per_ohm_m_s": {"300 K": [0.057, 0.56, 5.3, 23], "600 K": [0.054, 0.53, 4.9, 22], "900 K": [0.045, 0.45, 4.0, 20]}, "conductivity_over_relaxation_time_by_axis_1e18_per_ohm_m_s": {"a": {"300 K": [0.055, 0.55, 5.1, 18], "600 K": [0.051, 0.51, 4.6, 17], "900 K": [0.042, 0.42, 3.6, 15]}, "b": {"300 K": [0.061, 0.61, 5.8, 40], "600 K": [0.059, 0.59, 5.6, 38], "900 K": [0.054, 0.53, 5.0, 35]}, "c": {"300 K": [0.055, 0.54, 5.0, null], "600 K": [0.05, 0.5, 4.5, 9.7], "900 K": [0.04, 0.4, 3.4, 9.7]}}, "fermi_level_above_the_conduction_band_bottom_eV": {"300 K": [-0.05, 0.01, 0.15, 0.43], "600 K": [-0.17, -0.04, 0.13, 0.4], "900 K": [-0.31, -0.13, 0.08, 0.36]}, "conductivity_mass_in_electron_masses": {"300 K": [0.49, 0.5, 0.53, 1.2], "600 K": [0.53, 0.53, 0.58, 1.3], "900 K": [0.62, 0.63, 0.7, 1.4]}, "seebeck_mass_in_electron_masses": {"300 K": [0.48, 0.48, 0.49, 1.3], "600 K": [0.49, 0.49, 0.51, 1.1], "900 K": [0.55, 0.55, 0.59, 1.1]}, "highest_power_factor_over_relaxation_time_1e10_W_per_m_K2_s": {"300 K": 3.6, "600 K": 9.0, "900 K": 16}, "doping_at_that_power_factor_per_cm3": {"300 K": 1e+21, "600 K": 1e+21, "900 K": 1e+21}, "seebeck_coefficient_at_that_power_factor_microvolt_per_K": {"300 K": -40, "600 K": -65, "900 K": -90}, "with_a_coefficient_of_at_least_100_microvolt_per_K": {"highest_power_factor_over_relaxation_time_1e10_W_per_m_K2_s": {"300 K": 2.9, "600 K": 7.6, "900 K": 15}, "doping_at_that_power_factor_per_cm3": {"300 K": 3e+19, "600 K": 8e+19, "900 K": 6e+20}, "seebeck_coefficient_at_that_power_factor_microvolt_per_K": {"300 K": -130, "600 K": -139, "900 K": -100}}, "gap_of_these_bands_eV": 8.12}, "structure": {"cell": {"a": 8.905, "b": 5.454, "c": 7.177}, "sites": [["Ba", "4c", 0.1845, 0.25, 0.1578], ["S", "4c", 0.0635, 0.25, 0.6906], ["O", "4c", 0.1851, 0.25, 0.5502], ["O", "4c", 0.4135, 0.25, 0.8941], ["O", "8d", 0.0807, 0.0291, 0.8115]], "relaxed_in": "r²SCAN", "starting_structure": "a measured one from the Crystallography Open Database"}, "ground_state": {"method": "r²SCAN", "program": "dft", "energy_above_hull_meV_per_atom": 0, "magnetic_order": "none"}, "notes_on_the_results": {"notes": ["The bands are r²SCAN's, corrected by a fit to HSE06's own levels at 36 k-points. Near the edges the fit misses a point that is left out of it by about 4 meV, on average.", "The bands have a gap of 8.12 eV, against a gap of 7.02 eV in r²SCAN with spin–orbit coupling.", "Within 0.3 eV of their bottom, the conduction bands have minima at Γ (one valley).", "The sums count the calculated bands' states within 1.2 eV of the band edges, with BoltzTraP2's limit on the Fermi function's argument (fd._FD_XMAX) set to 60. For the second set, our script finds the mean squared velocity at each energy in bins of 0.005 meV, on up to eight randomly shifted k-meshes.", "BoltzTraP2 interpolated the bands from 254 k-points that symmetry leaves distinct, and misses further points near the edges by about 2 meV. The crystal's lattice planes lie up to 8.9 Å apart, so each k-point near a band edge was put on a line of 12 across the zone, at right angles to those planes. As a check, the sums were repeated with lines of half as many, and with a Fourier series that is smoother from one line to the next, each time with other random shifts. That changes the given tables of Seebeck coefficients and conductivities by 5% or less, with a coefficient's size taken as at least 86 μV/K and at most 500. Any that it changes by over 5%, or doesn't give, is null, as is an axis's coefficient wherever its conductivity is. So is any mass or power factor that rests on one, or itself changes by over 10%, or whose best doping isn't settled.", "The highest power factor is sought among the dopings of 10¹⁷ to 10²¹ per cm³ that give the coefficient the carriers' own sign, and leave the Fermi level within 0.5 eV of the gap. At 300, 600 and 900 K it is still rising at one of those limits. At 300, 600 and 900 K its coefficient is under 100 μV/K in size, so the carriers' own conduction of heat would leave a poor thermoelectric.", "The remaining notes are on the crystal's structure and ground state.", "Learned potentials relaxed some other structures of this formula and put them higher, and DFT didn't calculate them, so one may still be lower."]}, "run_times": {"this_property": ["r²SCAN+SOC single point with band energies, 8 runs (24 atoms, 36 k-points): from 15 s (bands at 4 k-points) to 1.8 min (bands at 60 k-points) on 16 vCPUs, summing to 7.5 min.", "Gaussian-process model of a hybrid's correction to the bands, 3 runs: 1 to 2 s each on 4 vCPUs (AMD EPYC), summing to 4 s.", "HSE06+SOC single point with band energies, 3 runs (24 atoms, 12 k-points, light settings): from 1.8 min (bands at 9 k-points) to 2.2 min (bands at 12 k-points) on 32 vCPUs (AMD EPYC), summing to 6.1 min.", "BoltzTraP2, band interpolation and Boltzmann transport, 3 runs (24 atoms, 21 bands): from 44 s (170 irreducible k-points) to 49 s (254 irreducible k-points) on 4 vCPUs (Intel Xeon), summing to 2.4 min.", "BoltzTraP2, band interpolation and search for valleys (24 atoms, 21 bands, 79 irreducible k-points): 4 s on 4 vCPUs (Intel Xeon).", "Together these used 5.4 vCPU-hours."]}}